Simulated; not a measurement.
{"material": "amorphous SiO₂/largely crystalline HfO₂ with an oxide layer of Cs, at 3.6×10¹⁴ cations/cm²", "family": "thinner and thicker dipole layers between amorphous silica and largely crystalline hafnia", "design": {"dopant": "Cs", "codopant": null, "share": 50, "cations": 4}, "added_cations_1e14_per_cm2": {"Cs": 3.63}, "method": "Learned potentials made this structure. NEP89 quenched the two films, and PET-MAD relaxed them, and then, with every mass set to 25 u, melted the middle of the stack at 5000 K, held it at 3200 K for 4.5 ps, cooled it to 1400 K in 9 ps and then to 100 K, and relaxed it. r²SCAN at 500 eV (PAW, Γ point, dipole correction) then relaxed it for up to 12 steps, towards 0.12 eV/Å. Atoms tagged 0 stayed where the potentials put them, and those tagged 2 moved as one body. The undoped stacks' and crystalline oxides' values were calculated beforehand in the DFT code, with the same PAW files. A threshold shift is the vacuum step of a blank, which is the same stack with a layer of HfO₂, less this stack's. The blank's layer has as many cations as this one. What HSE06 adds to the blank is taken from a blank with eight. No cell was tested for whether bonds still join the silica to the hafnia.", "check_against_measurements": "At this dose the method failed its check. With La, Al and Y, mean shifts from the blank were 0.165 V off, where predicting no shift gives 0.166, though the three came out in the measured order. From the stack with no layer, which wasn't the check's zero, they were 0.05 V off. The measured values were interpolated or scaled from other doses, and the other elements and quantities are unchecked at this one. No measured shift was compared for Cs.", "limits": "There is no silicon channel, gate metal or fixed charge, and the layer was put at the interface by hand. The potentials have no explicit long-range electrostatics. PET-MAD's energies favour large dipoles more than r²SCAN's do, so it probably exaggerates differences between layers. The slab's free faces can set its gap. The melt's height is fixed by an assumed volume for each oxide, which the added thickness mostly repeats.", "note": "This is one small glass. Its step scatters from glass to glass by 0.6 to 1.2 V, depending on the layer, so only the mean of many is a prediction. A state's shares are as the DFT code divides it among the atoms, and another division would give other shares.", "zero_of_the_shifts": "The blank only adds HfO₂ to HfO₂, which should shift nothing, yet its vacuum step lies 0.21 ± 0.05 V from that of the stack with no layer, for an unknown cause. So the zero of these shifts is unsure by about that much, and those from the blank were mostly more negative than the measured ones.", "threshold_shift_of_all_cells_V": {"mean": -1.535, "standard_error": 0.116, "cells": 126, "mean_from_the_stack_with_no_layer": -1.317}, "r2SCAN": {"vacuum_step_hafnia_less_silica_eV": 0.649, "slab_gap_eV": 2.93, "highest_filled_state_shares": {"Si": 0.0, "O": 0.91, "Hf": 0.07, "Cs": 0.01}, "lowest_empty_state_shares": {"Si": 0.3, "O": 0.62, "Hf": 0.01, "Cs": 0.07}, "threshold_shift_V": -2.342, "largest_force_left_eV_per_angstrom": 0.185, "dopants": {"Cs": {"effective_coordination_number": 4.87, "oxygen_bond_angstrom": 3.023, "share_of_its_oxygens_on_Si": 0.47, "share_of_its_oxygens_on_Hf": 0.59}}, "Si_O_Si_bridges": 47, "oxygens_on_one_Si": 2, "O_O_bonds": 0}, "structure_from_the_learned_potentials": {"cell_angstrom": [10.5, 10.5, 29.0], "elements": "Si Si O O O Si O Si Si O O Si O O Si O O O O O O Si O O Si Si Si Si O O O Si O O O O Si O Si O O O O O Si O O O Si O O Si O Si O O Si O O O Si O Si O O O O O Si O Si O Hf O Hf O O O O O O O O O Hf Hf Hf Hf O O O O O O O Hf Hf Hf O O O O O Hf Hf O O O O Hf O Hf O O O Hf O Hf Hf O Hf O O Hf O O O O Hf Hf Hf O Hf O O O O O Hf O Hf O O O O Cs Cs O Cs Cs", "tags": "110100111011100001001011010000100110001000000011011111000101111100111011111111111121212121222112112221222221222212122122121212212121112121111222111111", "positions_angstrom": [[9.868, 6.237, 11.902], [5.777, 7.559, 9.774], [6.332, 1.3, 5.453], [3.704, 4.565, 12.368], [5.314, 8.679, 8.66], [4.929, 1.329, 6.306], [4.671, 2.2, 11.64], [7.803, 3.959, 10.875], [1.323, 0.337, 12.668], [9.841, 3.925, 7.18], [6.212, 4.38, 11.149], [8.31, 0.473, 14.913], [1.471, 3.335, 11.675], [1.359, 10.039, 5.699], [8.41, 9.022, 7.647], [3.289, 8.158, 5.88], [5.456, 6.79, 6.676], [8.874, 4.946, 11.683], [3.045, 9.826, 7.892], [9.927, 9.384, 7.218], [4.518, 6.671, 10.281], [8.284, 3.799, 7.641], [2.697, 1.751, 9.993], [1.232, 1.046, 14.038], [10.483, 0.13, 6.344], [9.719, 8.924, 13.037], [7.74, 1.018, 6.227], [6.879, 6.454, 7.37], [4.402, 2.863, 6.386], [0.426, 1.409, 7.215], [0.557, 1.008, 11.318], [3.821, 6.833, 6.659], [3.861, 0.31, 5.616], [6.087, 3.244, 13.482], [8.706, 2.054, 14.359], [8.003, 7.577, 7.042], [0.567, 2.962, 7.606], [3.082, 6.84, 8.137], [1.226, 2.226, 10.496], [7.867, 2.301, 7.214], [8.279, 9.181, 9.239], [9.19, 0.723, 5.473], [6.716, 6.516, 8.99], [3.444, 5.372, 6.032], [4.472, 10.071, 8.666], [1.948, 3.514, 7.032], [6.932, 0.679, 13.881], [4.514, 10.437, 10.228], [2.856, 9.693, 6.262], [9.576, 7.268, 13.163], [7.911, 2.553, 11.775], [3.524, 5.835, 9.294], [6.758, 8.028, 10.98], [7.408, 2.18, 13.32], [8.104, 3.951, 9.233], [0.556, 2.949, 9.224], [3.469, 4.04, 6.982], [0.768, 9.27, 12.731], [7.447, 10.14, 7.009], [9.153, 9.678, 14.33], [5.135, 3.657, 12.162], [2.922, 0.258, 12.208], [2.154, 4.783, 11.677], [0.931, 5.751, 12.267], [3.98, 4.497, 8.487], [5.157, 0.792, 7.84], [2.299, 5.39, 10.212], [8.785, 9.41, 11.807], [3.706, 1.046, 11.048], [7.414, 4.981, 6.946], [8.327, 8.414, 10.64], [9.442, 7.186, 10.623], [7.483, 6.793, 19.334], [3.81, 10.472, 17.797], [7.556, 1.604, 19.417], [3.791, 7.955, 17.899], [9.328, 2.748, 19.889], [0.525, 8.074, 17.837], [4.032, 2.767, 17.904], [0.62, 0.052, 17.833], [5.732, 5.472, 19.836], [9.112, 0.285, 19.34], [2.288, 9.686, 23.539], [5.712, 8.007, 19.773], [2.286, 3.002, 22.013], [2.306, 4.096, 18.357], [5.785, 8.251, 22.019], [9.352, 9.35, 18.003], [4.036, 6.848, 21.533], [0.795, 5.336, 17.783], [9.287, 9.682, 23.544], [7.536, 9.37, 21.726], [2.285, 1.626, 23.486], [9.169, 4.661, 16.049], [2.298, 5.493, 19.794], [4.038, 0.337, 23.111], [2.2, 9.353, 18.393], [9.302, 4.187, 17.818], [2.286, 6.876, 23.488], [0.536, 9.37, 21.723], [0.539, 6.849, 21.532], [8.365, 0.174, 16.482], [0.536, 4.12, 21.72], [5.786, 3.003, 22.013], [7.537, 0.336, 23.112], [2.284, 4.435, 23.54], [7.534, 6.85, 21.533], [9.229, 5.602, 19.341], [4.035, 1.599, 21.529], [7.537, 5.586, 23.112], [0.539, 1.598, 21.528], [9.286, 3.002, 22.013], [9.309, 8.084, 19.805], [5.788, 4.431, 23.542], [5.757, 2.744, 19.908], [4.036, 5.586, 23.114], [7.538, 1.598, 21.529], [5.519, 9.144, 17.77], [0.537, 5.586, 23.111], [9.287, 6.873, 23.486], [0.495, 1.472, 19.351], [4.037, 4.12, 21.725], [7.552, 8.312, 17.881], [9.286, 8.252, 22.017], [2.275, 0.286, 19.777], [4.039, 9.372, 21.722], [9.286, 1.622, 23.482], [0.577, 2.856, 17.876], [2.287, 8.252, 22.016], [4.08, 1.349, 19.325], [0.537, 0.337, 23.109], [2.227, 8.013, 19.915], [4.022, 6.636, 19.442], [4.026, 5.247, 17.845], [5.786, 9.68, 23.547], [7.489, 2.943, 17.934], [9.287, 4.433, 23.54], [2.282, 2.756, 19.875], [5.756, 4.156, 18.352], [5.998, 0.361, 18.96], [0.502, 6.648, 19.342], [5.787, 1.62, 23.48], [7.537, 4.12, 21.723], [5.784, 6.871, 23.488], [7.146, 5.516, 17.777], [0.786, 3.604, 14.779], [3.063, 7.421, 15.123], [5.471, 9.005, 15.909], [7.308, 6.656, 15.144], [4.121, 1.066, 15.116]]}, "structure_after_r2SCAN": {"cell_angstrom": [10.5, 10.5, 29.0], "elements": "Si Si O O O Si O Si Si O O Si O O Si O O O O O O Si O O Si Si Si Si O O O Si O O O O Si O Si O O O O O Si O O O Si O O Si O Si O O Si O O O Si O Si O O O O O Si O Si O Hf O Hf O O O O O O O O O Hf Hf Hf Hf O O O O O O O Hf Hf Hf O O O O O Hf Hf O O O O Hf O Hf O O O Hf O Hf Hf O Hf O O Hf O O O O Hf Hf Hf O Hf O O O O O Hf O Hf O O O O Cs Cs O Cs Cs", "tags": "110100111011100001001011010000100110001000000011011111000101111100111011111111111121212121222112112221222221222212122122121212212121112121111222111111", "positions_angstrom": [[9.759, 6.308, 11.926], [5.76, 7.55, 9.775], [6.332, 1.3, 5.453], [3.603, 4.648, 12.27], [5.314, 8.679, 8.66], [4.929, 1.329, 6.306], [4.569, 2.284, 11.439], [7.703, 4.048, 10.835], [1.169, 0.553, 12.769], [9.841, 3.925, 7.18], [6.103, 4.462, 11.029], [7.763, 0.495, 14.661], [1.428, 3.367, 11.641], [1.359, 10.039, 5.699], [8.41, 9.022, 7.647], [3.289, 8.158, 5.88], [5.456, 6.79, 6.676], [8.742, 5.035, 11.685], [3.045, 9.826, 7.892], [9.927, 9.384, 7.218], [4.493, 6.67, 10.271], [8.284, 3.799, 7.641], [2.569, 1.66, 9.959], [1.002, 1.412, 14.042], [10.483, 0.13, 6.344], [9.566, 9.036, 13.097], [7.74, 1.018, 6.227], [6.879, 6.454, 7.37], [4.402, 2.863, 6.386], [0.426, 1.409, 7.215], [0.416, 1.069, 11.351], [3.821, 6.833, 6.659], [3.861, 0.31, 5.616], [5.876, 3.319, 13.335], [8.239, 2.078, 14.308], [8.003, 7.577, 7.042], [0.567, 2.962, 7.606], [3.082, 6.84, 8.137], [1.156, 2.225, 10.511], [7.867, 2.301, 7.214], [8.279, 9.181, 9.239], [9.19, 0.723, 5.473], [6.716, 6.516, 8.99], [3.444, 5.372, 6.032], [4.472, 10.071, 8.666], [1.948, 3.514, 7.032], [6.62, 0.664, 13.405], [4.398, 10.406, 10.242], [2.856, 9.693, 6.262], [9.49, 7.368, 13.173], [7.773, 2.625, 11.664], [3.49, 5.832, 9.3], [6.723, 8.045, 10.98], [7.106, 2.221, 13.114], [8.104, 3.951, 9.233], [0.556, 2.949, 9.224], [3.469, 4.04, 6.982], [0.611, 9.486, 12.954], [7.447, 10.14, 7.009], [8.82, 9.779, 14.313], [4.989, 3.738, 12.009], [2.778, 0.43, 12.292], [2.042, 4.834, 11.644], [0.813, 5.786, 12.235], [3.98, 4.497, 8.487], [5.157, 0.792, 7.84], [2.214, 5.437, 10.17], [8.738, 9.484, 11.782], [3.598, 1.049, 11.05], [7.414, 4.981, 6.946], [8.287, 8.453, 10.653], [9.397, 7.237, 10.624], [5.893, 7.608, 19.342], [2.258, 11.341, 17.799], [5.96, 2.499, 19.445], [2.228, 8.816, 17.895], [7.735, 3.623, 19.87], [-1.025, 8.871, 17.86], [2.443, 3.638, 17.874], [-0.962, 0.878, 17.865], [4.153, 6.346, 19.813], [7.475, 1.178, 19.223], [0.679, 10.567, 23.542], [4.092, 8.876, 19.791], [0.676, 3.883, 22.016], [0.72, 4.964, 18.38], [4.176, 9.132, 22.022], [7.83, 10.097, 18.057], [2.427, 7.728, 21.536], [-0.819, 6.148, 17.812], [7.678, 10.563, 23.546], [5.926, 10.25, 21.729], [0.676, 2.507, 23.488], [7.742, 5.234, 15.96], [0.706, 6.353, 19.806], [2.429, 1.217, 23.113], [0.644, 10.217, 18.37], [7.776, 4.968, 17.781], [0.677, 7.757, 23.491], [-1.073, 10.25, 21.726], [-1.07, 7.729, 21.535], [7.281, 0.219, 16.133], [-1.073, 5.0, 21.723], [4.177, 3.884, 22.016], [5.928, 1.216, 23.114], [0.674, 5.315, 23.543], [5.925, 7.73, 21.535], [7.619, 6.454, 19.285], [2.426, 2.479, 21.532], [5.927, 6.467, 23.115], [-1.071, 2.478, 21.53], [7.677, 3.882, 22.016], [7.756, 8.915, 19.847], [4.178, 5.311, 23.545], [4.146, 3.632, 19.897], [2.426, 6.467, 23.117], [5.928, 2.478, 21.532], [3.962, 9.996, 17.872], [-1.072, 6.466, 23.114], [7.677, 7.754, 23.489], [-1.104, 2.305, 19.363], [2.427, 5.001, 21.728], [5.977, 9.156, 17.993], [7.677, 9.132, 22.02], [0.697, 1.152, 19.762], [2.43, 10.253, 21.725], [7.677, 2.502, 23.485], [-0.989, 3.657, 17.876], [0.678, 9.133, 22.019], [2.477, 2.234, 19.316], [-1.072, 1.217, 23.112], [0.652, 8.884, 19.908], [2.418, 7.514, 19.455], [2.424, 6.122, 17.847], [4.176, 10.561, 23.55], [5.885, 3.779, 17.904], [7.678, 5.313, 23.543], [0.694, 3.618, 19.87], [4.168, 5.035, 18.333], [4.431, 1.253, 18.937], [-1.088, 7.482, 19.375], [4.178, 2.501, 23.483], [5.928, 5.001, 21.726], [4.174, 7.752, 23.491], [5.54, 6.38, 17.707], [-0.291, 3.926, 14.982], [2.196, 7.928, 15.209], [4.105, 9.835, 16.008], [6.323, 7.625, 15.2], [3.599, 2.012, 15.276]]}, "run_times": ["melt and quench of 2 cells with the learned potential PET-MAD, 64 runs (150 atoms): 2,106 to 4,467 s each on 4 vCPUs (AMD EPYC, Intel Xeon).", "r²SCAN relaxation, 127 runs (150 atoms): 109 to 1,030 s each on 16 vCPUs (AMD EPYC, Intel Xeon).", "HSE06 single point, 4 runs (150 atoms): 405 to 669 s each on 16 vCPUs (AMD EPYC, Intel Xeon)."]}